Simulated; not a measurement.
{"formula": "CdZn7Se8", "space_group": "F-43m", "property": "point defect", "of": {"defect": "Li on Zn's site", "site": ["Zn", "4b", 0.5, 0.5, 0.5]}, "method": {"name": "r²SCAN supercell at one k-point, searched from several starting structures in PBEsol, corrected for its size, and set against HSE06's band edges", "program": "VASP 6.6.1, with our DFT code for the band edges and the permittivity, and pydefect 0.10.1 for the correction", "known_error": "Twenty-four acceptors' levels were 0.26 eV from measured ones on average, and mostly too deep; formation energies were 0.5 eV off for Schottky and Frenkel pairs, nearly all in halides, and a like calculation of neutral oxygen vacancies was 0.8 eV off."}, "notes": ["Only the nearest neighbours are listed, so longer bonds may be left out.", "The remaining notes are on the crystal's structure and ground state.", "The gap in r²SCAN is typically 20 to 30% too narrow, by our tests."], "values": {"host_band_gap_eV": 2.21, "stable_charges": [0, -1], "transition_levels": [{"charges": "0/-1", "above_valence_band_eV": 0.12, "below_conduction_band_eV": 2.09, "kind": "shallow acceptor"}], "formation_energy_with_fermi_level_at_valence_band_top_eV": {"+1": 1.28, "0": 0.92, "-1": 1.04}, "formation_energy_with_fermi_level_in_mid_gap_eV": -0.06, "growth_for_these_energies": {"favours_the_defect": "most", "chemical_potentials_from_elements_at_0_K_eV": {"Li": -2.14, "Zn": -1.7}, "in_equilibrium_with": ["the phases into which the crystal would decompose, in its place", "elemental Se", "solid CdSe from the Materials Project", "solid Li₂Se from the Materials Project"]}}, "structure": {"cell": {"a": 11.452}, "sites": [["Cd", "4a", 0, 0, 0], ["Zn", "4b", 0.5, 0.5, 0.5], ["Zn", "24g", 0.0007, 0.25, 0.25], ["Se", "16e", 0.3749, 0.3749, 0.3749], ["Se", "16e", 0.8692, 0.8692, 0.8692]], "relaxed_in": "r²SCAN", "starting_structure": "an ordered model of a disordered alloy, made by putting other elements into a structure from the Materials Project or the Crystallography Open Database and relaxing it with the learned potential PET-OMat"}, "ground_state": {"method": "r²SCAN", "program": "our DFT code", "energy_above_hull_meV_per_atom": 12, "magnetic_order": "none"}, "notes_on_the_results": {"notes": ["Charges from +1 to −1 were calculated, in a supercell of 64 atoms whose images lie 11.5 Å apart. There, at one mean-value k-point, away from Γ, VASP relaxed nine defect structures with PBEsol, and then, with r²SCAN, the best at each charge that the defect held. A relaxation stops, often at its first step in the second functional, once it is predicted to gain under 4 meV more in the first or 8 meV in the second, and that gain is counted. One that runs out of steps may have up to 50 meV left. The size correction (after Kumagai and Oba) uses a static permittivity of 9.6. Of two sites it is on the one that is lowest at a charge of −1, by 0.07 eV in PBEsol. Its other charges were started only there, and on another site its levels may differ.", "Aligned by the mean electrostatic potential, HSE06's valence-band top lies 0.32 eV below r²SCAN's, and its conduction-band bottom 0.22 eV above r²SCAN's, whose gap is 1.67 eV with the supercell's settings. Unless it is said below, a deep level stays put while those edges move, so its depth changes by that edge's shift.", "The level (0/−1) is shallow: no deeper state of its hole was found by a search that began in PBEsol, and a hydrogen-like model with a calculated band mass of 0.8 free-electron masses binds it by roughly 0.12 eV. No positive state was found to be stable in the gap (though the crossing (+1/−1) lies only 0.12 eV inside the valence band).", "At a charge of −1, it has 4 Se at 2.51 to 2.54 Å, where Zn had 4 Se at 2.48 Å.", "At a charge of +1 it or the atoms near it can rearrange, but the best such structure that was found misses being stable by 0.36 eV where it comes nearest: it has 4 Se at 2.42 to 2.56 Å, where Zn had 4 Se at 2.48 Å, and lies 0.5 Å off the site, and 2 Se atoms have moved 0.9 Å off their sites.", "These energies put the crystal 12 meV per atom above its competing phases of other formulas, which is within the functional's error, so it is taken as level with them, which narrows the chemical potentials' range or fixes them.", "With the Fermi level less than 1.17 eV below the conduction-band bottom its energy is below zero, so it would form until it had pushed the Fermi level back."]}, "run_times": {"this_property": ["Our DFT code, r²SCAN single point (16 atoms, 3×3×3 k-mesh): 6 s on 4 vCPUs (AMD EPYC).", "Our DFT code, HSE06 single point (16 atoms, 3×3×3 k-mesh): 28 s on 16 vCPUs (AMD EPYC).", "Our DFT code, r²SCAN single point with band energies (16 atoms, 4×4×4 k-mesh, bands at 4 k-points): 8 s on 4 vCPUs (AMD EPYC).", "Our DFT code, r²SCAN DFPT Γ-point phonons, permittivity and Born charges with their ground state (16 atoms, 4×4×4 k-mesh, 4×4×4 k-mesh for the density and further k-points of its own for the field's response): 78 s on 16 vCPUs (AMD EPYC).", "pydefect, finite-size charge corrections, 8 runs: 3 to 4 s each on 4 vCPUs (AMD EPYC), summing to 25 s.", "Its runs, timed or not, include those on the perfect crystal, and any on an element, but not those behind its hull of competing phases."]}}